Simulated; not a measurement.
{"formula": "Cu2SiS3", "space_group": "Cc", "property": "surface energy and band edges", "of": {"face": "(1 1 1)", "terminations": ["S, with Si at 0.57 Å beneath it as cut", "Cu, with S at 0.48 Å beneath it as cut"]}, "method": {"name": "r²SCAN on a slab", "program": "dft"}, "notes": ["The cut isn't flat, but goes round some atoms.", "The cut breaks 11.7 Cu–S (2.26 to 2.33 Å) and 1.7 Si–S (2.28 Å) bonds per nm², for the two new faces together.", "The slab's two sides differ, so its energy and stress are their means, and any pair of numbers is in the order of the terminations.", "The slab is bare and stoichiometric. A learned potential (PET-OMat) chose its cut.", "The remaining notes are on the crystal's structure and ground state.", "A crystal with this formula and space group has been made, but this one began from another, predicted structure, and needn't have the same arrangement of atoms.", "r²SCAN puts Cu's and Ag's filled d levels too high, so such a compound's gap is typically 0.6 to 1.1 eV too narrow, and can close."], "caution": "Some of these results are doubtful; see the notes after them.", "values": {"mean_surface_energy_J_per_m2": null, "ionisation_energy_eV": null, "electron_affinity_eV": null}, "structure": {"cell": {"a": 10.975, "b": 6.319, "c": 7.01, "beta": 120.54}, "sites": [["Cu", "4a", 0, 0.0807, 0], ["Cu", "4a", 0.1671, 0.4139, 0.5263], ["Si", "4a", 0.3163, 0.0831, 0.9914], ["S", "4a", 0.1274, 0.0865, 0.3744], ["S", "4a", 0.2924, 0.4044, 0.9005], ["S", "4a", 0.4456, 0.0746, 0.3682]], "relaxed_in": "r²SCAN", "starting_structure": "a calculated one from the Alexandria database", "slab": {"atoms": 60, "thickness_A": 17.5, "surface_cell": {"a": 6.33, "b": 9.44, "gamma": 89.6}}}, "ground_state": {"method": "r²SCAN", "program": "dft", "energy_above_hull_meV_per_atom": 22, "magnetic_order": "none"}, "notes_on_the_results": {"notes": ["As cut, the slab has an electric field inside, from a polar cut or from charge that passes between its sides, and it wasn't relaxed. Another termination of this face needn't have one. Such a field tilts a slab's levels, and makes its energy depend on its thickness. So its figures are unreliable, and none is given as a value.", "The remaining notes are on the crystal's structure and ground state.", "Another structure of this formula, one from the Materials Project in space group Cc too but with its atoms arranged differently, lies 16 meV per atom below the crystal."], "on_the_method": {"known_error": "None applies, since it gives no value."}}, "run_times": {"this_property": ["The learned potential PET-OMat, first guess at the structure, which DFT may not use (12 atoms): 10 s on 4 vCPUs (AMD EPYC).", "The learned potential PET-OMat, screening and relaxations of candidate slabs, 6 runs (at most 128 atoms): from 64 s (1 face) to 5.9 min (15 faces) on 16 vCPUs, summing to 15 min.", "r²SCAN single point, 25 runs: from 27 s (48 atoms, 6 k-points, cell with vacuum) to 7.8 min (60 atoms, 54 k-points, cell with vacuum) on 16 vCPUs, summing to 44 min.", "r²SCAN single point, 6 runs (12 atoms): from 23 s (140 k-points) to 40 s (180 k-points) on 4 vCPUs, summing to 3.4 min.", "r²SCAN relaxation in a fixed cell, 2 runs (8 k-points, cell with vacuum): 1.9 min (72 atoms, 5 steps) and 2.2 min (48 atoms, 12 steps) on 16 vCPUs.", "r²SCAN single point with band energies (72 atoms, 15 k-points, bands at 17 k-points, cell with vacuum): 3.9 min on 16 vCPUs (Intel Xeon).", "r²SCAN single point with band energies, 2 runs (12 atoms, bands at 1 k-point): 16 s (75 k-points) and 19 s (100 k-points) on 4 vCPUs (Intel Xeon).", "HSE06 single point with band energies (12 atoms, 75 k-points, bands at 2 k-points): 45 s on 16 vCPUs (Intel Xeon).", "HSE06 single point (48 atoms, 6 k-points, cell with vacuum): 3.2 min on 16 vCPUs (Intel Xeon).", "Together these used 19 vCPU-hours.", "These runs were for 9 cuts of its faces together."]}}